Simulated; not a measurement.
{"formula": "Y4SnGe2", "space_group": "I-42d", "property": "relaxed structure and formation energy", "method": {"name": "r²SCAN", "program": "dft", "known_error": "On alloys and other crystals with few anions or none in our tests, it missed measured formation enthalpies by 0.05 eV per atom and volumes by 1.5% on average. Its competing phases and elements may have used any of our builds. Put on one zero, their energies agreed within 0.13 meV per atom in nine of ten, but about one magnetic run in fifty ended in another state."}, "notes": ["A learned potential took the relaxation's first steps, and DFT finished it. No distortion of lower symmetry was looked for, except any that an order of spins or orbitals brings, so the crystal may be unstable against one.", "The values with spin–orbit coupling rest on a further run, with no atom moved. All the others leave it out.", "The hull is built from a list of measured and predicted phases of these elements, in the same method. Most of those were relaxed by a learned potential and then loosely by DFT, which in a few left the potential's cell as it was.", "In our tests the cohesive energies of 22 transition metals missed by 0.4 eV per atom on average, and a compound carries its elements' errors in proportion.", "The states at the Fermi level are averaged over about 0.1 eV.", "The formation energy is relative to hcp Y (ferromagnetic in r²SCAN, unlike the real metal; the moments lower that metal by about 40 meV per Y atom), grey Sn and diamond Ge.", "Our list of phases has no other structure of this formula, so none was compared.", "r²SCAN puts grey tin, the reference for Sn, about 0.1 eV per atom too far below white tin, the metal (against the real difference in Mehl et al., arXiv:2010.07168). So a metal's formation energy can be about 0.1 eV too high for each Sn atom, as our fit to measured intermetallics also finds, with a wide scatter. That changes its energy above the hull only where elemental Sn is a competing phase."], "structure": {"cell": {"a": 9.043, "c": 8.935}, "sites": [["Y", "16e", 0.0664, 0.1786, 0.3147], ["Sn", "4a", 0, 0, 0], ["Ge", "8d", 0.3731, 0.25, 0.125]], "relaxed_in": "r²SCAN", "before_relaxation": {"source": "a calculated one from the Alexandria database", "space_group": "I-42d", "cell": {"a": 9.06, "c": 8.943}, "sites": [["Y", "16e", 0.0672, 0.1777, 0.3144], ["Sn", "4a", 0, 0, 0], ["Ge", "8d", 0.3716, 0.25, 0.125]]}}, "values": {"formation_energy_eV_per_atom": -0.95, "energy_above_hull_meV_per_atom": 21, "cohesive_energy_eV_per_atom": 4.88, "band_gap_eV": 0.0, "states_at_fermi_level_per_eV_per_atom": 0.08, "unenhanced_sommerfeld_coefficient_mJ_per_K2_per_mol_of_atoms": 0.2, "density_g_per_cm3": 5.63, "volume_Å3_per_atom": 26.1, "magnetic_order": "none", "formation_energy_with_spin_orbit_eV_per_atom": -0.951, "band_gap_with_spin_orbit_eV": 0.0, "states_at_fermi_level_with_spin_orbit_per_eV_per_atom": 0.08, "dimensions_of_bonding": 3, "is_polar": false, "nearest_neighbours_Å": {"Y–Ge": 2.9, "Y–Sn": 3.02}, "neighbours": {"Y": "4 Ge at 2.90 to 3.31 Å, 2 Sn at 3.02 and 3.30 Å and 3 Y (1 at 3.45, 1 at 3.49 and 1 at 3.63 Å)", "Sn": "8 Y (4 at 3.02 and 4 at 3.30 Å)", "Ge": "8 Y at 2.90 to 3.31 Å"}, "lowest_mixture_of_other_formulas": [{"formula": "Y4Ge3", "space_group": "I-43d", "share_of_atoms": 0.667, "formation_energy_eV_per_atom": -1.013, "structure_is_by_analogy": true}, {"formula": "Y4Sn3", "space_group": "I-43d", "share_of_atoms": 0.333, "formation_energy_eV_per_atom": -0.887, "structure_is_by_analogy": true}], "energy_above_that_mixture_meV_per_atom": 21}, "notes_on_the_results": {"notes": ["No lower state came from starting with parallel spins.", "It has no gap, as the valence and conduction bands overlap, by at least 0.31 eV.", "With spin–orbit coupling it has no gap, as the valence and conduction bands overlap by at least 0.29 eV. Without it there is none, as they overlap by at least 0.31 eV. The two overlaps come from different k-points, so a change in them needn't all be the coupling's."]}, "run_times": {"relaxation_and_ground_state": ["The learned potential PET-MAD, first guess at the structure, which DFT may not use (14 atoms): 10 s on 4 vCPUs (Intel Xeon).", "r²SCAN single point, 5 runs (14 atoms): from 15 s (5×5×5 k-mesh, light settings) to 35 s (5×5×5 k-mesh, spin-polarised, light settings) on 4 vCPUs (AMD EPYC), summing to 2.5 min.", "r²SCAN relaxation (14 atoms, 5×5×5 k-mesh, 5 steps): 8 s on 16 vCPUs (AMD EPYC).", "r²SCAN single point with band energies, 2 runs (14 atoms, 5×5×5 k-mesh): 15 s (bands at 66 k-points) and 28 s (bands at 217 k-points) on 16 vCPUs (AMD EPYC).", "r²SCAN single point with band energies, 2 runs (14 atoms, 5×5×5 k-mesh): 26 s (bands at 12 k-points) and 31 s (bands at 17 k-points) on 4 vCPUs (AMD EPYC).", "r²SCAN single point with density of states (14 atoms, 4×4×4 k-mesh, 8×8×8 k-mesh for the density of states): 10 s on 16 vCPUs (AMD EPYC).", "r²SCAN+SOC single point with density of states (14 atoms, 4×4×4 k-mesh, 8×8×8 k-mesh for the density of states): 50 s on 16 vCPUs (AMD EPYC).", "r²SCAN+SOC single point with band energies (14 atoms, 4×4×4 k-mesh, bands at 11 k-points): 24 s on 16 vCPUs (AMD EPYC).", "Together these used 50 vCPU-minutes."]}}